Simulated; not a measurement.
{"formula": "Zn2TeSe", "space_group": "R3m", "property": "band gap under pressure", "method": {"name": "r²SCAN+rVV10, from cells of slightly less and more volume with the shape and atoms relaxed, at 0 K", "program": "dft", "known_error": "In our tests of r²SCAN on nine mostly stiff crystals without moments, the gap's dE/d ln V was on average 1.0 eV from the measured one and its dE/dP 7 meV per GPa, though a soft crystal's error per GPa can be many times that."}, "notes": ["The slopes leave out spin–orbit coupling, which can change them.", "The remaining notes are on the crystal's structure and ground state.", "Without spin–orbit coupling, a narrow gap in r²SCAN+rVV10 of a compound of Sb, Te, Hg or Tl can be too wide as well as too narrow.", "With spin–orbit coupling a gap in r²SCAN+rVV10 is usually too narrow, so it needn't be nearer the real one than the gap without."], "caution": "The crystal's structure or ground state is in some doubt; see the notes after the results.", "values": {"gap_slope_with_pressure_meV_per_GPa": 36.7, "gap_slope_with_log_volume_eV": -2.15, "least_direct_gap_slope_with_log_volume_eV": -2.15, "hydrostatic_bulk_modulus_GPa": 58.5}, "measured": ["Measured on ZnSe0.5Te0.5 (alloy, F-43m): pressure slope of the gap 76 meV/GPa."], "structure": {"cell": {"a": 4.151, "c": 20.311}, "sites": [["Zn", "3a", 0, 0, 0], ["Zn", "3a", 0, 0, 0.4894], ["Te", "3a", 0, 0, 0.6189], ["Se", "3a", 0, 0, 0.1201]], "relaxed_in": "r²SCAN+rVV10", "starting_structure": "a calculated one from the Materials Project"}, "ground_state": {"method": "r²SCAN+rVV10", "program": "dft", "energy_above_hull_meV_per_atom": 31, "band_gap_eV": 1.03, "band_gap_with_spin_orbit_eV": 0.77, "magnetic_order": "none"}, "notes_on_the_results": {"notes": ["With 2% less and more volume (steps of 0.02 in ln V), and the shape and atoms relaxed, the pressure changes by +1.22 and −1.12 GPa, which is a bulk modulus of 58.5 GPa. Each 1% of volume changes a by 0.34% and c by 0.32%.", "The r²SCAN+rVV10 gap changes by +43 meV when squeezed and by −42 meV when stretched, so dE/d ln V is −2.15 eV and dE/dP is 36.7 meV per GPa.", "The gap stays direct, so the least direct gap has nearly the same slope.", "The remaining notes are on the crystal's structure and ground state.", "Another structure of this formula, one from Alexandria in space group I-42d, lies 17 meV per atom below the crystal."]}, "run_times": {"this_property": ["r²SCAN+rVV10 relaxation in a fixed cell, 5 runs (4 atoms, 392 k-points): from 15 s (2 steps) to 22 s (4 steps) on 4 vCPUs (AMD EPYC), summing to 87 s.", "r²SCAN+rVV10 single point with band energies, 3 runs (4 atoms, bands at 39 k-points): from 8 s (108 k-points) to 9 s (256 k-points) on 4 vCPUs (AMD EPYC), summing to 26 s.", "Together these used 7.5 vCPU-minutes."]}}